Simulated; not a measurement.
{"formula": "ScHf4Co5", "space_group": "P4/mmm", "property": "plasma frequency and Fermi velocity", "method": {"name": "r²SCAN", "program": "The DFT code and BoltzTraP2 26.3.1", "known_error": "In our tests on 28 metals, its plasma frequencies missed the measured ones by 13% in the median and were mostly too high, most of all in the magnets Fe and FeSn, at 1.7 and 2.6 times the measured."}, "notes": ["BoltzTraP2 interpolated the bands from 144 irreducible k-points. The sums over the Fermi surface are at 300 K, without spin–orbit coupling. The plasma frequency is Drude's, unscreened. All electrons are taken to have one mean free path λ, which isn't calculated. Correlations that make electrons heavier are left out.", "These are the figures of the magnetic order that is given, and can change much with that order.", "The remaining notes are on the crystal's structure and ground state.", "r²SCAN puts the magnetic metals Cr, Fe and Co too low in energy beside many of their compounds, so one that has been made can seem unstable, most of all where that element is among its competing phases.", "r²SCAN can give a metal moments that are too large, or that the real one lacks, and can choose the wrong order."], "structure": {"cell": {"a": 3.167, "c": 15.832}, "sites": [["Sc", "1a", 0, 0, 0], ["Hf", "2g", 0, 0, 0.1988], ["Hf", "2g", 0, 0, 0.3997], ["Co", "1d", 0.5, 0.5, 0.5], ["Co", "2h", 0.5, 0.5, 0.105], ["Co", "2h", 0.5, 0.5, 0.3011]], "relaxed_in": "r²SCAN", "starting_structure": "a calculated one from the Alexandria database"}, "values": {"plasma_frequency_eV": 3.93, "rms_fermi_velocity_1e5_m_per_s": 5.11, "resistivity_times_mean_free_path_1e-16_ohm_m2": 17.0, "lowest_plasma_frequency_eV": 3.77, "highest_plasma_frequency_eV": 4.01, "resistivity_times_mean_free_path_along_best_axis_1e-16_ohm_m2": 15.9, "resistivity_times_mean_free_path_along_worst_axis_1e-16_ohm_m2": 19.6, "spin_polarisation_of_current_percent": 73}, "ground_state": {"method": "r²SCAN", "program": "dft", "energy_above_hull_meV_per_atom": 3, "magnetic_order": "ferromagnetic"}, "notes_on_the_results": {"notes": ["The plasma frequency is 4.01 eV in the ab plane and 3.77 along c, with a root mean square of 3.93.", "The resistivity times λ is 15.9 × 10⁻¹⁶ Ω m² in the ab plane and 19.6 along c, with a harmonic mean of 17.0.", "The mean plasma frequency is 3.66 eV for the majority spin and 1.45 eV for the minority spin, which add in squares. In these sums the two spins have 0.29 and 0.07 states per eV and atom, with root-mean-square velocities of 5.26 and 4.37 × 10⁵ m/s. With one relaxation time, the current's spin polarisation is 73%, in favour of the majority spin."]}, "run_times": {"this_property": ["r²SCAN single point with band energies, 3 runs (10 atoms, 576 k-points, spin-polarised): from 18 s (bands at 63 k-points) to 57 s (bands at 320 k-points) on 16 vCPUs (AMD EPYC), summing to 1.8 min.", "BoltzTraP2, band interpolation and Boltzmann transport, 2 runs (10 atoms): 9 s (16 bands, 144 irreducible k-points) and 10 s (15 bands, 63 irreducible k-points) on 4 vCPUs (Intel Xeon).", "Together these used 30 vCPU-minutes."]}}